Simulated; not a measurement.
{"material": "amorphous Ge₅₆Ti₄₄ oxide", "nominal_atomic_percent": {"Ge": 18.67, "O": 66.67, "Ti": 14.67}, "how_its_cells_were_made": "The learned potential PET-MAD-S 1.6 cooled 6 melts of about 102 atoms (starting temperature 3200 to 3900 K) at 70 to 86 K/ps, with its pressure corrected to DFT's, to 45% of their starting temperature, and then to 300 K in a few ps. VASP, in r²SCAN+rVV10 without spin, then relaxed each glass's atoms and volume at 0 K. Springs kept the hot anions from pairing. So fast a quench leaves more disorder than a real glass has, and the composition may really crystallise or unmix.", "cells": 6, "density": {"method": "The volume that VASP's r²SCAN+rVV10 gave after the learned potential's quench.", "known_error": "It was 4% from the measured density (root mean square) in 45 oxide glasses and dense films.", "g_per_cm3": 3.82}, "thermal_conductivity": {"method": "Calculated by the harmonic theory of Allen and Feldman, in r²SCAN+rVV10 without spin, by our plane-wave PAW DFT code. That relaxed each cell's atoms again at its volume, to 0.003 eV/Å, and found its force constants by perturbation theory, at 500 eV and Γ. They were interpolated to 4×4×4 wavevectors, with the long-ranged forces of the Born charges. A mode's diffusivity sums its couplings to the others by the heat flux, and we gave that sum's delta function a Gaussian's standard deviation of 1.1 to 1.2 meV, which is four spacings of the lower half of the modes. The modes have Bose–Einstein statistics, and the structure is frozen at every temperature. Anharmonicity, the long free paths of sound waves, any electrons' heat and a film's interfaces are left out.", "known_error": "It usually reads low, and it failed its check on films. For about 55 bulk oxide glasses at room temperature, it gave a median 0.8 of the measured value, and 0.65 to 1.1 for eight in ten. About a quarter of those were measured as diffusivities, which we multiplied by our own heat capacities. For 19 oxide and nitride films the median was 0.8 too, but that range was 0.5 to 1.6, and it predicted the changes between one laboratory's films no better than assuming none. In–Zn and In–Ga–Zn oxides read 0.45 to 0.75, and no oxide of Hf or Zr could be checked. Other temperatures are nearly unchecked, and the cold values can be much lower still, as Si₃N₄'s was at 100 K.", "numerical_tests": "In tests on three to fourteen oxide cells each, other k-points, a higher cutoff or HSE06 moved the value at 300 K by under 2%. Twice the atoms moved Al₂O₃'s by 2%, and SiO₂'s by −1 ± 8%. VASP's force constants, with our own sum, agreed within 3% in two cells.", "cautions": ["Some of these results are doubtful; see the notes after them."], "at_300_k_w_per_m_k": 0.783, "its_standard_error_over_the_cells": 0.01, "by_cell_at_300_k_w_per_m_k": {"1": 0.764, "2": 0.819, "3": 0.749, "4": 0.775, "5": 0.804, "6": 0.786}, "thermal_diffusivity_at_300_k_mm2_per_s": 0.362, "by_temperature_w_per_m_k": {"100 K": 0.425, "150 K": 0.567, "200 K": 0.662, "250 K": 0.731, "300 K": 0.783, "400 K": 0.851, "500 K": 0.891, "600 K": 0.917}, "notes_on_the_results": {"cautions": ["In cells 3 and 5, some interpolated modes away from Γ are imaginary, and are left out.", "In cell 3, halving or doubling the Gaussian changes the value at 100 K by 11%."]}}, "minimum_thermal_conductivity": {"method": "Cahill and Pohl's formula, for comparison, with the speeds of sound from Voigt's averages of VASP's r²SCAN+rVV10 elastic constants. For those a learned potential proposed how the ions follow a strain.", "known_error": "For about 75 oxides and nitrides, the value at 300 K was a median 1.0 times the measured one, and 0.7 to 1.6 for eight in ten. Such cells' Young's moduli average about a fifth under the measured ones, so the speeds are probably a tenth low.", "longitudinal_and_transverse_speeds_km_per_s": [4.82, 2.66], "at_300_k_w_per_m_k": 0.9, "at_high_temperature_w_per_m_k": 0.99}, "thermodynamics": {"method": "Our harmonic sums over the same r²SCAN+rVV10 modes of our DFT code, at constant volume.", "known_error": "They weren't checked against measurements. They leave out anharmonicity, expansion, the glass transition and the configurational entropy.", "heat_capacity_j_per_g_k": {"100 K": 0.231, "150 K": 0.347, "200 K": 0.438, "250 K": 0.51, "300 K": 0.566, "400 K": 0.642, "500 K": 0.688, "600 K": 0.717}, "vibrational_entropy_at_300_k_j_per_k_and_mole_of_atoms": 18.3, "zero_point_energy_mev_per_atom": 77.6}, "vibrations": {"method": "Our sums over the same harmonic r²SCAN+rVV10 modes and Allen–Feldman diffusivities of our DFT code, with the cells pooled. A participation ratio is 1 where all atoms share a mode's energy equally.", "known_error": "They weren't checked against measurements. In four cells of various glasses, VASP's wavenumbers agreed within about 5 cm⁻¹ (root mean square). So small a cell describes the lowest band poorly, and overstates a localised mode's participation ratio.", "columns": ["per cent of the modes", "their mean diffusivity in mm²/s", "per cent of the conductivity at 300 K", "their mean participation ratio at Γ", "per cent of the infrared intensity at Γ, by the Born charges of every cell"], "by_wavenumber_per_cm": {"0 to 100": [8.2, 0.691, 21.8, 0.41, 0.3], "100 to 200": [16.6, 0.469, 29.1, 0.45, 2.1], "200 to 300": [18.1, 0.367, 23.1, 0.45, 9.5], "300 to 400": [12.1, 0.253, 9.6, 0.39, 8.7], "400 to 500": [9.0, 0.188, 4.5, 0.28, 10.8], "500 to 600": [11.0, 0.198, 4.9, 0.29, 15.5], "600 to 700": [6.2, 0.177, 2.0, 0.16, 15.7], "700 to 800": [6.3, 0.208, 1.9, 0.18, 19.9], "800 to 900": [6.6, 0.263, 2.0, 0.21, 12.4], "900 to 1000": [5.4, 0.208, 1.0, 0.13, 4.8], "1000 to 1100": [0.5, 0.063, 0.0, 0.03, 0.2]}}, "dielectric_response": {"method": "Perturbation theory in r²SCAN+rVV10 by our DFT code, on a shifted 2×2×2 mesh, with the ions' part from the harmonic modes at Γ. One soft mode can dominate that part in a cell, so these are medians over every cell.", "known_error": "These weren't themselves checked against measurements. In 356 oxide cells both constants were a median 2% above those of a method in VASP, whose static constant erred by about 25% against measured oxides. That one was 1.6 to 1.8 times too high for five of nine films with much La or Zr, and only 0.4 to 0.6 of the four highest measured constants, those of Nb₂O₅, SrTa₂O₆, LaLuO₃ and a bismuth borate.", "electronic_dielectric_constant": 3.64, "static_dielectric_constant": 11.0, "mean_born_charges_e": {"Ge": 3.74, "O": -2.05, "Ti": 4.59}}, "run_times": ["r²SCAN+rVV10 relaxation, perturbation theory with a field and Allen–Feldman sums in our DFT code, 6 runs (102 atoms): 558 to 719 s each on 16 vCPUs (AMD EPYC)."]}